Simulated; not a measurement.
{"formula": "UNb2O6", "space_group": "C2/m", "property": "electric field gradients and quadrupole couplings", "method": {"name": "r²SCAN+U (U = 1 eV on uranium)", "program": "dft", "known_error": "In our tests on 74 crystals, none a known magnet or with a U, 83 quadrupole couplings lay typically 10% from the measured ones, but small ones can be far off, and in four salts with nearly degenerate d orbitals Fe's Mössbauer splittings were mostly 1.6 to 3 times too large."}, "notes": ["The gradients are for atoms at rest. Vzz is the tensor's principal value of largest size. A coupling is the size of eQVzz/h, for the isotope's tabulated quadrupole moment Q (Stone, IAEA, INDC(NDS)-0833, 2021). A site's number counts its element's sites in the structure's order.", "Spin–orbit coupling is left out, which can move the gradients at and beside U. In our tests it moved some heavy elements' by next to nothing, and Bi's in Bi₂Se₃ by over half.", "The gradients are those of the magnetic state, whose order, uneven filling of the orbitals or slight distortion can give a site a gradient or an asymmetry that the structure's symmetry forbids. Where it makes a site's atoms differ, the largest is given. An NQR line leaves out the hyperfine field of that order, which would split it.", "The remaining notes are on the crystal's structure and ground state.", "The ground state's moments on uranium are the spins alone, without the orbital moments that spin–orbit coupling brings. The real moments on uranium, and their order, may be quite different, or they may vanish.", "In our tests on UO₂, CeO₂ and CeF₃, the gap in r²SCAN+U was about 1 to 3 eV too narrow (against the measured gaps in Chen and Kaltsoyannis, J. Phys. Chem. C 126, 11426, 2022; Lukens et al., Chemical Science, 2023; and Itoh et al., Journal of Luminescence, 2009).", "r²SCAN+U can choose the wrong magnetic order, or give one to a crystal that really has none."], "caution": "The crystal's structure or ground state is in some doubt; see the notes after the results.", "structure": {"cell": {"a": 5.279, "b": 8.89, "c": 5.081, "beta": 91.86}, "sites": [["U", "2a", 0, 0, 0], ["Nb", "4h", 0, 0.3503, 0.5], ["O", "4i", 0.3398, 0, 0.7523], ["O", "8j", 0.1873, 0.1753, 0.2822]], "relaxed_in": "r²SCAN+U (U = 1 eV on uranium)", "starting_structure": "a guess, made by putting other elements into another crystal's structure, and relaxing or resizing it with learned potentials"}, "values": {"sites": {"U": {"Vzz_1e21_V_per_m2": null}, "Nb": {"Vzz_1e21_V_per_m2": -1.99, "asymmetry": 0.33, "Vzz_axis": "along a", "isotope": "93Nb", "quadrupole_coupling_size_MHz": 15.4, "highest_NQR_line_MHz": 2.54}, "O1": {"Vzz_1e21_V_per_m2": -0.84, "asymmetry": 0.58, "isotope": "17O", "quadrupole_coupling_size_MHz": 0.522, "highest_NQR_line_MHz": 0.148}, "O2": {"Vzz_1e21_V_per_m2": 2.51, "asymmetry": 0.7, "isotope": "17O", "quadrupole_coupling_size_MHz": 1.55, "highest_NQR_line_MHz": 0.431}}}, "ground_state": {"method": "r²SCAN+U", "program": "dft", "energy_above_hull_meV_per_atom": 43, "magnetic_order": "antiferromagnetic"}, "notes_on_the_results": {"notes": ["In 10²¹ V/m², Vzz comes out as −15.5 (asymmetry 0.53) at U. That isn't given as a value, since the f shell may be partly filled, and this calculation can't be relied on for which of its orbitals are filled.", "By Löwdin's projections, Nb's d orbitals hold 3.30 electrons, and dxy + dx²−y² − (dxz + dyz)/2 − dz² is +0.30, with z along the axis of Vzz. These counts move charge from anions to cations, so they compare only between sites with like neighbours, and to about 0.03 electron. A positive imbalance makes Vzz more positive, but uneven p orbitals, which aren't counted, often outweigh it.", "The remaining notes are on the crystal's structure and ground state.", "The crystal's relaxation began in space group P-31m with 9 atoms in the primitive cell, and didn't keep that symmetry.", "The electrons with a U may settle in several states, and this is the lowest that a search found in this cell. An order of f orbitals can distort a crystal far more here than it really does."]}, "run_times": {"this_property": ["r²SCAN+U single point with electric field gradients (18 atoms, 180 k-points, spin-polarised): 35 s on 16 vCPUs (Intel Xeon).", "r²SCAN+U single point (18 atoms, 180 k-points, spin-polarised): 39 s on 16 vCPUs (Intel Xeon).", "Together these used 20 vCPU-minutes."]}}